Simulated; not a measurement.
{"formula": "CaYS2", "space_group": "R-3m", "property": "electron–phonon coupling and superconductivity", "method": {"name": "Harmonic phonons and their coupling to the electrons by linear response in r²SCAN, without spin–orbit coupling, and then the isotropic Eliashberg equations, with an assumed μ* of 0.13, the conventional value (arXiv:cond-mat/9604124), which we take at the phonons' root mean square energy", "program": "dft", "known_error": "In our tests on 39 superconductors it gave 0.3 to 5.5 times the measured transition temperature, and typically 1.3 times, on 20 its λ was typically 1.5 times the value inferred from experiment, and a few metals that hardly superconduct, or don't, got transitions of up to 12 K."}, "notes": ["The mesh of phonons stands for a supercell 11 Å wide. The electrons' smearing of 0.4 eV, with which the phonons were calculated, can hide a weak charge-density wave. For the sums over the Fermi surface, the phonons and their coupling were interpolated onto a much denser mesh.", "With an eighth of the points on the mesh for the Fermi surface, λ comes out within 1%. The full mesh's density of states is within 3% of the converged one. The phonons' own mesh wasn't refined. At q = (0, 0, 1.5) and q = (0.5, 0, 0.5) in the reciprocal axes of the cell that is given, where a distortion would double the primitive cell, the phonons are merely interpolated, so an instability there could be missed.", "A transition temperature of zero means that none was found down to 0.1 K."], "structure": {"cell": {"a": 3.935, "c": 19.563}, "sites": [["Ca", "3a", 0, 0, 0], ["Y", "3b", 0, 0, 0.5], ["S", "6c", 0, 0, 0.2485]], "relaxed_in": "r²SCAN", "starting_structure": "a calculated one from the Alexandria database"}, "values": {"electron_phonon_coupling_lambda": 0.34, "lambda_by_the_element_that_moves": {"Ca": 0.08, "Y": 0.14, "S": 0.12}, "three_lowest_branches_share_of_lambda_percent": 47, "most_strongly_coupled_share_of_the_zone_that_gives_half_of_lambda_percent": 40, "superconducting_temperature_K": 0.0, "superconducting_temperature_at_other_mu_star_K": {"0.10": 0.28, "0.16": 0}, "superconducting_temperature_anisotropic_K": 0.0, "sommerfeld_coefficient_with_phonon_enhancement_mJ_per_K2_per_mol_of_formula_units": 4.2, "states_of_both_spins_at_fermi_level_per_eV_per_atom": 0.33, "plasma_energy_eV": 4.7, "root_mean_square_fermi_speed_1e6_m_per_s": 0.75, "coupling_weighted_logarithmic_mean_phonon_energy_meV": 20, "coupling_weighted_root_mean_square_phonon_energy_meV": 23, "lambda_times_mean_square_phonon_energy_meV2": 170, "phonon_energy_below_which_half_of_lambda_lies_meV": 19, "highest_phonon_energy_meV": 36}, "ground_state": {"method": "r²SCAN", "program": "dft", "energy_above_hull_meV_per_atom": 18, "magnetic_order": "none"}, "run_times": {"this_property": ["r²SCAN single point (4 atoms, 108 k-points): 6 s on 4 vCPUs (Intel Xeon).", "r²SCAN relaxation (4 atoms, 500 k-points, 3 steps): 9 s on 4 vCPUs (Intel Xeon).", "r²SCAN relaxation (4 atoms, 2,916 k-points, 3 steps): 6 s on 16 vCPUs (Intel Xeon).", "r²SCAN DFPT electron–phonon coupling with its ground state, Boltzmann resistivity and Eliashberg equations (4 atoms, 432 k-points, 16-point q-mesh, 8,192-point fine k- and q-mesh): 9.5 min on 16 vCPUs (Intel Xeon).", "Together these used 2.6 vCPU-hours."]}}